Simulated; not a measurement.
{"material": "amorphous Mg₀.₈Hf₀.₂O₁.₂ on Si", "family": "amorphous insulators on silicon, germanium and other cubic channels", "design": {"channel": "Si", "host": "Mg", "guest": "Hf", "share": 0.2, "nitrogen": 0}, "what": "one cell of amorphous Mg₀.₈Hf₀.₂O₁.₂", "formula": "Hf11Mg44O66", "method": "Quenched from the melt with the learned potential PET-MAD, which also gave the vibrations, and relaxed with its cell in r²SCAN (our DFT code). The gap with vibrations is from one snapshot, so its difference from the gap at rest is noisy. A gap is at Γ. It passes over one filled level for every 20 anions, and up to as many empty ones that are spread over fewer than ten atoms. The optical permittivity is from r²SCAN in VASP.", "check_against_measurements": {"summary": "This method failed its check, against internal photoemission from one group on 12 channels and photoemission from seven groups on silicon. Between channels, a change in the insulator's conduction edge over the channel's valence edge was 0.68 eV off (root mean square), where 0.5 was allowed and predicting no change gives 0.70. A change of insulator was 0.69 eV off for electrons, against 0.64, and 0.87 for holes, against 0.92. Without silica, both were about twice as far off as predicting no change. Against internal photoemission, the conduction edges of insulators other than silica lay 0.5 eV too low on silicon, on average, and 0.5 eV too high on germanium. Barriers for holes were 0.7 eV too high on average, and Al₂O₃'s and HfO₂'s on silicon 0.9 to 2.3 eV too high. Nine of the alloy channels weren't compared, SiGe among them. The channel's gap, which the barrier for electrons subtracts, is unchecked, as are the density, the permittivity and the bonds.", "properties": {}}, "caveats": ["By our own rule, a cell is partly crystallised if its cations' strongest Bragg peak is over half a perfect crystal's. Glassy ones have 0.15 to 0.4 of it, and some lie between.", "The hybrid's gaps of these glasses can miss those of real films by about 2 eV either way. Silica's is 9.9 eV against a measured 8.9 (Afanas'ev and Stesmans, 2000)."], "quench_ps": 14.1, "partly_crystallised": false, "density_g_cm3": 4.824, "optical_permittivity_zz": 3.213, "gap_ev": {"r2scan": 3.901, "hse06": 4.865, "dielectric_dependent_pbe0": 6.175, "dielectric_dependent_pbe0_with_vibrations": 5.982}, "cations": {"Hf": {"anions_around": 6.0, "median_bond_angstrom": 2.08}, "Mg": {"anions_around": 4.864, "median_bond_angstrom": 2.043}}, "largest_force_left_ev_angstrom": 0.01, "structure_from_learned_potential": {"lattice_angstrom": [[11.233, 0.0, 0.0], [0.0, 11.233, 0.0], [0.0, 0.0, 11.233]], "sites_fractional": [["O", 0.9238, 0.7167, 0.7283], ["Mg", 0.1648, 0.4562, 0.2534], ["O", 0.4273, 0.0305, 0.4697], ["O", 0.5012, 0.5607, 0.2224], ["Mg", 0.4037, 0.4269, 0.1346], ["O", 0.3942, 0.8462, 0.8145], ["Mg", 0.5446, 0.0322, 0.1847], ["O", 0.7703, 0.0911, 0.8542], ["Hf", 0.1578, 0.3679, 0.0063], ["O", 0.8797, 0.4775, 0.5292], ["O", 0.0112, 0.8041, 0.2154], ["O", 0.7496, 0.7017, 0.3719], ["Mg", 0.1379, 0.9308, 0.2486], ["O", 0.0178, 0.0591, 0.7477], ["Mg", 0.5793, 0.8487, 0.0321], ["O", 0.512, 0.8655, 0.2224], ["Mg", 0.6817, 0.8442, 0.2923], ["Hf", 0.0563, 0.6573, 0.8417], ["Hf", 0.1749, 0.1668, 0.7554], ["Hf", 0.5965, 0.0306, 0.5494], ["Mg", 0.3347, 0.7238, 0.7094], ["Mg", 0.0691, 0.2166, 0.3334], ["Mg", 0.2849, 0.2144, 0.2198], ["Mg", 0.2432, 0.4874, 0.7014], ["O", 0.9177, 0.1785, 0.2362], ["Mg", 0.681, 0.5549, 0.2898], ["Mg", 0.8353, 0.8502, 0.6459], ["O", 0.8178, 0.9485, 0.3381], ["Hf", 0.6027, 0.6997, 0.5124], ["O", 0.2692, 0.537, 0.5204], ["O", 0.2374, 0.0281, 0.8866], ["Mg", 0.8897, 0.2015, 0.928], ["O", 0.6144, 0.3777, 0.1239], ["O", 0.2463, 0.6284, 0.8273], ["Mg", 0.2395, 0.0327, 0.4626], ["O", 0.0687, 0.04, 0.3756], ["Mg", 0.9856, 0.3431, 0.5457], ["Mg", 0.5601, 0.5333, 0.7353], ["O", 0.4111, 0.3546, 0.4843], ["O", 0.6504, 0.4019, 0.6632], ["O", 0.2468, 0.1912, 0.3907], ["O", 0.0764, 0.3809, 0.3978], ["Mg", 0.0245, 0.3868, 0.7853], ["Mg", 0.1324, 0.6751, 0.1658], ["O", 0.4954, 0.6772, 0.6659], ["O", 0.0146, 0.5406, 0.1961], ["O", 0.2219, 0.0339, 0.6382], ["O", 0.9069, 0.1944, 0.5279], ["O", 0.5082, 0.0346, 0.0088], ["O", 0.6837, 0.5392, 0.8724], ["O", 0.8775, 0.2986, 0.7779], ["Mg", 0.4029, 0.7156, 0.1888], ["Mg", 0.9461, 0.5021, 0.3603], ["O", 0.1294, 0.2989, 0.6388], ["O", 0.7836, 0.4123, 0.3221], ["O", 0.5998, 0.8731, 0.4544], ["O", 0.0999, 0.8341, 0.8489], ["Mg", 0.9252, 0.7842, 0.3754], ["O", 0.4174, 0.4331, 0.7237], ["Mg", 0.3663, 0.0037, 0.741], ["Mg", 0.7818, 0.6888, 0.8362], ["Mg", 0.8331, 0.0272, 0.1818], ["Mg", 0.0591, 0.9949, 0.9075], ["O", 0.4519, 0.4747, 0.9662], ["Mg", 0.3379, 0.6157, 0.9746], ["Mg", 0.4375, 0.1991, 0.4005], ["Hf", 0.4095, 0.5135, 0.3917], ["O", 0.3441, 0.266, 0.0333], ["O", 0.431, 0.7028, 0.43], ["O", 0.5769, 0.2629, 0.8901], ["O", 0.5019, 0.6938, 0.0271], ["O", 0.369, 0.1833, 0.7568], ["O", 0.0325, 0.6579, 0.4377], ["O", 0.206, 0.7754, 0.6111], ["Mg", 0.2327, 0.3415, 0.4813], ["O", 0.5925, 0.5273, 0.4491], ["Mg", 0.724, 0.4081, 0.5043], ["Mg", 0.0998, 0.9037, 0.6691], ["Mg", 0.7934, 0.9512, 0.9539], ["Mg", 0.9628, 0.6098, 0.5938], ["O", 0.2564, 0.6211, 0.2907], ["O", 0.2017, 0.0579, 0.144], ["O", 0.7038, 0.7429, 0.6543], ["Hf", 0.913, 0.0332, 0.459], ["Mg", 0.5631, 0.8203, 0.7607], ["O", 0.9185, 0.6784, 0.9647], ["Hf", 0.4071, 0.3258, 0.8635], ["O", 0.0715, 0.211, 0.9322], ["O", 0.7747, 0.0095, 0.5971], ["Hf", 0.6064, 0.5468, 0.0384], ["O", 0.9357, 0.0307, 0.0287], ["O", 0.8531, 0.3398, 0.0399], ["O", 0.6892, 0.1376, 0.1582], ["Hf", 0.7776, 0.2931, 0.1898], ["Mg", 0.5481, 0.2235, 0.0732], ["O", 0.4533, 0.1679, 0.2258], ["Mg", 0.7203, 0.3636, 0.8155], ["O", 0.6855, 0.8317, 0.8855], ["O", 0.263, 0.7544, 0.0704], ["Mg", 0.428, 0.8764, 0.3852], ["O", 0.3268, 0.3912, 0.2821], ["O", 0.2491, 0.8673, 0.371], ["Mg", 0.5086, 0.3163, 0.6153], ["O", 0.9676, 0.8805, 0.5371], ["Mg", 0.0511, 0.1443, 0.1056], ["Mg", 0.8673, 0.7472, 0.1178], ["Mg", 0.5974, 0.0904, 0.8577], ["O", 0.5964, 0.2005, 0.5088], ["Mg", 0.2593, 0.848, 0.9225], ["O", 0.7552, 0.5987, 0.1275], ["Mg", 0.859, 0.1375, 0.6986], ["Hf", 0.2074, 0.7011, 0.4508], ["O", 0.2221, 0.3548, 0.8368], ["O", 0.1281, 0.2916, 0.1683], ["O", 0.2457, 0.5022, 0.0794], ["Mg", 0.9103, 0.5133, 0.0555], ["O", 0.5444, 0.0005, 0.7142], ["O", 0.0378, 0.4807, 0.9348], ["O", 0.0682, 0.5328, 0.7052], ["O", 0.7434, 0.8803, 0.1178], ["Mg", 0.3292, 0.0807, 0.0238]]}, "structure_after_r2scan": {"lattice_angstrom": [[11.048, -0.017, 0.138], [-0.017, 11.252, 0.051], [0.138, 0.051, 11.325]], "sites_fractional": [["O", 0.9272, 0.7253, 0.7306], ["Mg", 0.1632, 0.4574, 0.2546], ["O", 0.4284, 0.0324, 0.464], ["O", 0.5024, 0.56, 0.2226], ["Mg", 0.4066, 0.4229, 0.1377], ["O", 0.3965, 0.8462, 0.8108], ["Mg", 0.5392, 0.0304, 0.1837], ["O", 0.7732, 0.0883, 0.853], ["Hf", 0.1577, 0.3666, 0.0106], ["O", 0.8708, 0.4789, 0.5312], ["O", 0.0099, 0.8049, 0.2168], ["O", 0.7505, 0.7002, 0.3644], ["Mg", 0.1386, 0.9296, 0.2487], ["O", 0.0212, 0.061, 0.7515], ["Mg", 0.5788, 0.848, 0.0292], ["O", 0.5087, 0.8635, 0.2229], ["Mg", 0.6788, 0.8427, 0.2891], ["Hf", 0.0583, 0.6605, 0.8415], ["Hf", 0.1787, 0.1687, 0.7512], ["Hf", 0.5976, 0.0331, 0.5424], ["Mg", 0.3354, 0.7237, 0.7097], ["Mg", 0.0601, 0.2211, 0.3436], ["Mg", 0.2794, 0.2121, 0.2221], ["Mg", 0.2423, 0.4855, 0.6989], ["O", 0.9116, 0.1748, 0.2432], ["Mg", 0.6802, 0.5527, 0.2877], ["Mg", 0.8361, 0.8562, 0.6491], ["O", 0.8126, 0.9482, 0.3374], ["Hf", 0.6048, 0.699, 0.509], ["O", 0.2656, 0.5359, 0.5197], ["O", 0.2449, 0.0332, 0.8834], ["Mg", 0.8901, 0.199, 0.9281], ["O", 0.611, 0.3753, 0.1225], ["O", 0.2467, 0.6263, 0.8284], ["Mg", 0.2377, 0.0334, 0.461], ["O", 0.0698, 0.0394, 0.3708], ["Mg", 0.9836, 0.3502, 0.5548], ["Mg", 0.5645, 0.5315, 0.7298], ["O", 0.4117, 0.3541, 0.4857], ["O", 0.6474, 0.3919, 0.6633], ["O", 0.2435, 0.1931, 0.3929], ["O", 0.0733, 0.3859, 0.4012], ["Mg", 0.029, 0.3871, 0.7935], ["Mg", 0.1316, 0.6761, 0.1683], ["O", 0.4981, 0.6767, 0.6645], ["O", 0.0114, 0.5432, 0.1998], ["O", 0.2258, 0.0353, 0.6368], ["O", 0.9204, 0.1955, 0.5226], ["O", 0.5075, 0.0306, 0.0075], ["O", 0.6875, 0.538, 0.8693], ["O", 0.8821, 0.2977, 0.7765], ["Mg", 0.4014, 0.7133, 0.1884], ["Mg", 0.9414, 0.5047, 0.3646], ["O", 0.1343, 0.3043, 0.6405], ["O", 0.7806, 0.4083, 0.3213], ["O", 0.5993, 0.8726, 0.454], ["O", 0.1032, 0.8378, 0.8522], ["Mg", 0.922, 0.7848, 0.3758], ["O", 0.4165, 0.437, 0.725], ["Mg", 0.3692, 0.0053, 0.7398], ["Mg", 0.7845, 0.6896, 0.8397], ["Mg", 0.8298, 0.0246, 0.181], ["Mg", 0.0647, 0.0006, 0.9112], ["O", 0.4528, 0.4733, 0.9654], ["Mg", 0.3376, 0.614, 0.9748], ["Mg", 0.4363, 0.2023, 0.3969], ["Hf", 0.4101, 0.5131, 0.3933], ["O", 0.3425, 0.2658, 0.0318], ["O", 0.4299, 0.7018, 0.4328], ["O", 0.5785, 0.2601, 0.8907], ["O", 0.5041, 0.6919, 0.0273], ["O", 0.3779, 0.1902, 0.7453], ["O", 0.0276, 0.6598, 0.442], ["O", 0.2048, 0.7731, 0.6133], ["Mg", 0.2307, 0.3437, 0.4794], ["O", 0.5927, 0.5264, 0.4493], ["Mg", 0.7173, 0.3982, 0.5014], ["Mg", 0.1005, 0.9044, 0.671], ["Mg", 0.797, 0.9492, 0.9531], ["Mg", 0.9535, 0.611, 0.5982], ["O", 0.2552, 0.6242, 0.2916], ["O", 0.2003, 0.0567, 0.1421], ["O", 0.7095, 0.7416, 0.6461], ["Hf", 0.911, 0.0343, 0.4538], ["Mg", 0.5672, 0.8203, 0.7556], ["O", 0.9198, 0.6806, 0.9663], ["Hf", 0.4084, 0.3284, 0.8629], ["O", 0.0727, 0.2098, 0.9364], ["O", 0.7757, 0.0145, 0.596], ["Hf", 0.6079, 0.545, 0.0366], ["O", 0.9344, 0.0318, 0.0307], ["O", 0.8578, 0.3361, 0.0444], ["O", 0.6871, 0.1345, 0.1557], ["Hf", 0.7745, 0.2896, 0.1913], ["Mg", 0.5483, 0.2213, 0.0694], ["O", 0.4501, 0.1684, 0.2228], ["Mg", 0.721, 0.3613, 0.812], ["O", 0.6879, 0.8332, 0.8807], ["O", 0.2634, 0.7541, 0.0693], ["Mg", 0.4273, 0.8746, 0.3867], ["O", 0.3259, 0.3915, 0.2863], ["O", 0.2473, 0.8669, 0.3731], ["Mg", 0.4998, 0.3077, 0.6195], ["O", 0.969, 0.8859, 0.5357], ["Mg", 0.0472, 0.1448, 0.1118], ["Mg", 0.8679, 0.7449, 0.1209], ["Mg", 0.5987, 0.0881, 0.854], ["O", 0.6014, 0.2032, 0.5007], ["Mg", 0.2633, 0.8505, 0.9238], ["O", 0.7556, 0.5953, 0.1258], ["Mg", 0.8645, 0.1375, 0.6973], ["Hf", 0.2053, 0.701, 0.4532], ["O", 0.2222, 0.3546, 0.8394], ["O", 0.1239, 0.2916, 0.173], ["O", 0.2467, 0.4995, 0.0838], ["Mg", 0.9113, 0.5131, 0.0593], ["O", 0.5477, 0.0021, 0.7079], ["O", 0.0406, 0.4826, 0.9387], ["O", 0.0628, 0.5332, 0.707], ["O", 0.7426, 0.8772, 0.1153], ["Mg", 0.3288, 0.0834, 0.023]]}, "run_times": ["r²SCAN and HSE06 on the channel's crystal in our DFT code (8 atoms): 26 s on 16 vCPUs (Intel Xeon).", "melt, quench and vibrations of the glass with PET-MAD, 6 runs (121 atoms): 2,111 to 2,794 s each on 4 vCPUs (AMD EPYC).", "r²SCAN relaxation of the glass in our DFT code, 6 runs (121 atoms): 128 to 686 s each on 16 vCPUs (AMD EPYC, Intel Xeon).", "levels of the glass in our DFT code, once with HSE06 and twice with dielectric-dependent PBE0, 6 runs (121 atoms): 360 to 688 s each on 16 vCPUs (AMD EPYC, Intel Xeon).", "melt and quench of the insulator on the channel with PET-MAD, 10 runs (236 atoms): 1,014 to 1,491 s each on 16 vCPUs (AMD EPYC).", "r²SCAN relaxation of the stack in our DFT code, 10 runs (236 atoms): 115 to 279 s each on 16 vCPUs (AMD EPYC, Intel Xeon)."]}